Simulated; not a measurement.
{"formula": "CsHg2TiI8", "space_group": "P-1", "property": "magnetic ground state among collinear orders", "method": {"name": "r²SCAN+U+rVV10 (U = 1.4 eV on Ti)", "program": "dft", "known_error": "On oxides and halides with a U in our tests, it told rightly whether a magnet has a net moment or is an antiferromagnet in 158 of 184, missed measured ordered moments by 0.3 μB on average, and gave an order to 10 of 11 that really have none. Its competing phases and elements may have used any of our builds. Put on one zero, their energies agreed within 0.13 meV per atom in nine of ten, but about one magnetic run in fifty ended in another state."}, "notes": ["The moments are spins alone, and a site's is that within a sphere whose radius is about 0.4 of its atom's shortest bond.", "The values with spin–orbit coupling rest on a further run, with no atom moved and the spins started along c. All the others leave it out.", "In our tests on five chlorides and bromides, the gap in r²SCAN with a U was up to 1.5 eV too narrow.", "With spin–orbit coupling a gap in r²SCAN+U+rVV10 is usually too narrow, so it needn't be nearer the real one than the gap without.", "A U can give moments to a compound with one d electron that really has none, as it does the metal SrVO₃, and VO₂, whose ions really pair."], "caution": "Some of these results are doubtful; see the notes after them.", "values": {"magnetic_order": "antiferromagnetic", "kind_of_order_is_decided_in_this_method": true, "net_moment_μB_per_formula_unit": 0.0, "site_moments_μB": {"Ti": [0.93, -0.93]}, "with_spin_orbit": {"sizes_of_spin_moments_μB": {"Ti": 0.94}}, "without_it_on_the_same_k_points": {"sizes_of_spin_moments_μB": {"Ti": 0.93}}, "list_of_orders": [{"order": "the ground state's order (spins opposed in all of the Ti–Ti pairs at 7.23 Å, none at 7.82 Å and all at 9.60 Å)", "energy_meV_per_magnetic_atom": -1.0}, {"order": "spins opposed in all of the Ti–Ti pairs at 7.23 Å, all at 7.82 Å and all at 9.60 Å", "energy_meV_per_magnetic_atom": -0.9}, {"order": "spins opposed in all of the Ti–Ti pairs at 7.23 Å, none at 7.82 Å and none at 9.60 Å", "energy_meV_per_magnetic_atom": -0.8}, {"order": "spins opposed in all of the Ti–Ti pairs at 7.23 Å, all at 7.82 Å and none at 9.60 Å", "energy_meV_per_magnetic_atom": -0.7}, {"order": "parallel spins", "energy_meV_per_magnetic_atom": 0}]}, "structure": {"cell": {"a": 7.23, "b": 7.821, "c": 9.603, "alpha": 108.34, "beta": 98.81, "gamma": 88.06}, "sites": [["Cs", "1a", 0, 0, 0], ["Hg", "2i", 0.4562, 0.5154, 0.2133], ["Ti", "1g", 0, 0.5, 0.5], ["I", "2i", 0.0597, 0.5247, 0.2151], ["I", "2i", 0.1789, 0.8245, 0.6331], ["I", "2i", 0.3355, 0.2958, 0.523], ["I", "2i", 0.4993, 0.7733, 0.0371]], "relaxed_in": "r²SCAN+U+rVV10 (U = 1.4 eV on Ti)", "starting_structure": "a calculated one from the Alexandria database"}, "ground_state": {"method": "r²SCAN+U+rVV10", "program": "dft", "energy_above_hull_meV_per_atom": 43}, "notes_on_the_results": {"notes": ["By their coarse meshes of k-points, the list's energies can be several meV off.", "Spins are opposed in all of the Ti–Ti pairs at 7.23 Å and in none at 7.82 Å. The spins form alternating (1 0 −1) layers, 6.1 Å apart. With its spins parallel, the net moment is 1.00 μB per formula unit, which counts the spin outside the spheres too. The spins lie 7.2 Å or more apart and hardly couple, so they would be paramagnetic at all but the lowest temperatures.", "This is the lowest state found from 13 collinear starts. The list's distances and energies, per Ti, are from rougher runs with fewer k-points, on the structure relaxed from parallel spins. With the full k-points, and relaxed only where that promised a gain, this state lies 0.9 meV per Ti below parallel spins. Relaxing this order promised next to no gain, so its structure is the one to which the parallel start relaxed. The list leaves out further states, from −0.1 up.", "The electrons with a U may settle in several states, and this is the lowest that a search found in this cell.", "The ground state's band edges weren't searched for again with spin–orbit coupling, so its gap with that may be too wide."]}}